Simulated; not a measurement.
{"formula": "Ba2NpSe4", "space_group": "Pbam", "property": "electric field gradients and quadrupole couplings", "method": {"name": "r²SCAN+rVV10", "program": "dft", "known_error": "In our tests on 74 crystals, none a known magnet or with a U, 83 quadrupole couplings lay typically 10% from the measured ones, but small ones can be far off, and in four salts with nearly degenerate d orbitals Fe's Mössbauer splittings were mostly 1.6 to 3 times too large."}, "notes": ["The gradients are for atoms at rest. Vzz is the tensor's principal value of largest size. A coupling is the size of eQVzz/h, for the isotope's tabulated quadrupole moment Q (Stone, IAEA, INDC(NDS)-0833, 2021). A site's number counts its element's sites in the structure's order.", "Spin–orbit coupling is left out, which can move the gradients at and beside Np. In our tests it moved some heavy elements' by next to nothing, and Bi's in Bi₂Se₃ by over half.", "The gradients are those of the magnetic state, whose order, uneven filling of the orbitals or slight distortion can give a site a gradient or an asymmetry that the structure's symmetry forbids. Where it makes a site's atoms differ, the largest is given. An NQR line leaves out the hyperfine field of that order, which would split it.", "The remaining notes are on the crystal's structure and ground state.", "A partly filled 5f shell has several states in r²SCAN, and a calculation can end in one that is up to 0.1 eV per atom above the lowest, with another gap and another ranking of the magnetic orders.", "The ground state's moments on neptunium are the spins alone, without the orbital moments that spin–orbit coupling brings. The real moments on neptunium, and their order, may be quite different, or they may vanish.", "r²SCAN puts the filled 5f levels of neptunium too high and the empty ones too low, so the real gap may be much wider than r²SCAN's.", "r²SCAN+rVV10 can choose the wrong magnetic order, or give one to a crystal that really has none."], "caution": "Some of these results are doubtful; see the notes after them.", "structure": {"cell": {"a": 8.039, "b": 12.78, "c": 4.469}, "sites": [["Ba", "4g", 0.083, 0.3199, 0], ["Np", "2b", 0, 0, 0.5], ["Se", "4g", 0.2176, 0.0524, 0], ["Se", "4h", 0.1316, 0.8003, 0.5]], "relaxed_in": "r²SCAN+rVV10", "starting_structure": "a calculated one from the Alexandria database"}, "values": {"sites": {"Ba": {"Vzz_1e21_V_per_m2": -6.98, "asymmetry": 0.5, "Vzz_axis": "at 49° to its shortest bond (to Se)", "isotope": "137Ba", "quadrupole_coupling_size_MHz": 39.8, "highest_NQR_line_MHz": 20.7}, "Np": {"Vzz_1e21_V_per_m2": null}, "Se1": {"Vzz_1e21_V_per_m2": -2.25, "asymmetry": 0.97}, "Se2": {"Vzz_1e21_V_per_m2": -1.42, "asymmetry": 0.06}}}, "ground_state": {"method": "r²SCAN+rVV10", "program": "dft", "energy_above_hull_meV_per_atom": 8, "magnetic_order": "ferromagnetic", "kind_of_order_is_decided_in_this_method": false}, "notes_on_the_results": {"notes": ["In 10²¹ V/m², Vzz comes out as +19.6 (asymmetry 0.76) at Np. That isn't given as a value, since the f shell may be partly filled, and this calculation can't be relied on for which of its orbitals are filled.", "Where the asymmetry is near 1, Vzz's sign and axis say little.", "The remaining notes are on the crystal's structure and ground state.", "The magnetic order is undecided, since the states that were compared may fill their orbitals differently."]}, "run_times": {"this_property": ["r²SCAN+rVV10 single point with electric field gradients, 2 runs (14 atoms, 108 k-points, spin-polarised): 1.8 to 2.5 min each on 16 vCPUs."]}}